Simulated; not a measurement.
{"property": "the formation energy and dipole of a step, from a vicinal face", "crystal": "hcp Co", "terrace": "(0001)", "step": "the close-packed steps (A and B in turn)", "vicinal_face": "(01-16)", "PBEsol_sizes_ang": {"terraces' width": 6.38, "step's period": 2.45, "step's height": 1.98}, "series": ["The close-packed steps (A and B in turn) on Co(0001), by the terraces' width", "The close-packed steps (A and B in turn) between (0001) terraces, on the (01-16) faces of hcp crystals, by the crystal"], "method": "Plane-wave PAW DFT in VASP 6.6.1, in r²SCAN+rVV10, PBEsol, RPBE and LDA, with the dataset Co (made for PBE), a cutoff of 400 eV and 0.3 eV of first-order Methfessel–Paxton smearing, from which the energies are extrapolated to none. In rVV10, b is 11.95. PBEsol relaxed the atoms, keeping their symmetry, until no force passed 0.008 eV/Å, with rough real-space projectors and 24 k-points in the whole zone. Each method's energy is a single point on that structure, stretched to the method's own bulk lattice, on 128 k-points in PBEsol and as dense a mesh in the others. Each slab's energy includes a small correction for the truncation of its Ewald sum. The runs began ferromagnetic, with collinear spins. There is no spin–orbit, zero-point or thermal term. No reconstruction was tried, though some real faces and edges have one.", "definitions": "A vicinal face is a regular staircase of terraces and steps, each one layer high. The step's energy is the face's energy less that of its terraces, for each period or length of step, so it includes the steps' interaction at this spacing. The terraces' part is read from a straight line through the energies of relaxed flat slabs of 4 to 13 layers, whose single points have 2025 k-points, at as many Co atoms for the area projected on the terrace. That fit, and the mean that gives the terrace's work function, weight the thicker slabs more. The crystal's two sorts of layer take turns, so the values are means over the two steps of a cell. The dipole is the fall in the work function from the flat terrace's, times the face's area for each period of step and the vacuum's permittivity, and is positive with its positive end outward. Each slab was cut from the bulk crystal with a centre of inversion, so that its two faces are alike, and no atom is held. Lengths are in Å, and atoms are listed from the outermost in. Neighbours are those within 2.92 Å as cut. An atom's move and the mean change in its distances to them are from the slab as cut. Its d centre is the mean energy of its filled d states, relative to the Fermi level. Its moment is that within its PAW sphere.", "known_errors": "This method missed our check against 13 measured step energies, some of which are free energies at high temperature. r²SCAN+rVV10's median error was 17% (PBEsol 11%, LDA 14%, RPBE 41%), within our mark of 20%, but only 61% of clearly different pairs came in the right order, where we asked for 80%. Its eight values on Cu, Ag, Pt and Pb were all within 20%, and two on TiN(100) within 31%. On Nb(110) it was five times the measured value, whose surface probably held oxygen. Its dipoles were 28% under the measured one on Cu(111), and 76% under on Pt(111). In PBEsol tests, steps' energies on Cu(111), Cu(100), Ru(0001), Mo(110) and Ir(111) stayed within ±1.5% in slabs 16 to 24 Å thick. Al's were up to 17% higher at 18 Å than at 24 Å with a denser k-mesh and wider smearing, and their dipoles were up to 3.5 times as large, or of the other sign. From 24 to 36 Å, four of Al's then stayed within ±3%, though their dipoles still moved by 10 to 28%. One on Ir(110) varied by ±9% from 18 to 30 Å, one on Pb(100) by ±10% from 18 to 24 Å, and one on Pb(111) by ±13% from 18 to 36 Å. On wide terraces of Cu and Ag, a k-mesh 1.7 times as dense each way moved them by 1 to 3%. Relaxing in each method moved those on Cu, Ru, Mo and TiN(100) by at most 0.5%. None of 13 steps found a lower structure when shaken in a cell twice as long. For cobalt, r²SCAN+rVV10 may be unreliable. Unlike PBEsol, RPBE and the LDA, it puts the fcc crystal below the hcp one in our runs, and its energies of steps on fcc Co(100) are 53 to 71% above PBEsol's.", "step_energy_meV_per_period": {"r²SCAN+rVV10": 469, "PBEsol": 476, "RPBE": 389, "LDA": 504}, "step_energy_meV_per_ang": {"r²SCAN+rVV10": 190.3, "PBEsol": 193.9, "RPBE": 154.8, "LDA": 207.4}, "agreement": "The methods agree on its sign, and their range is 25% of their mean.", "changes_in_PBEsol's_energy_per_period_in_numerical_checks": {"a slab about 13 Å thick in place of 18": "-1 meV (0%)", "a k-mesh about 1.25 times as coarse each way": "+0 meV (0%)", "the two flat slabs of the nearest thicknesses in place of the line through all": "-1 meV (0%)"}, "vicinal_face's_surface_energy_J_per_m2": {"r²SCAN+rVV10": 2.868, "PBEsol": 2.875, "RPBE": 2.144, "LDA": 3.143}, "vicinal_face's_work_function_eV": {"r²SCAN+rVV10": 4.64, "PBEsol": 4.67, "RPBE": 4.35, "LDA": 4.98}, "step_dipole_debye_per_period": {"r²SCAN+rVV10": 0.197, "PBEsol": 0.19, "RPBE": 0.178, "LDA": 0.176}, "change_in_PBEsol's_dipole_on_the_thinner_slab": "+0.001 debye (0%)", "in_PBEsol": {"missing_neighbours_per_period_beyond_the_terraces'": 2.0, "estimate_from_the_terrace's_energy_and_square_roots_of_neighbour_counts_meV_per_period": 614, "fall_in_the_step's_energy_by_relaxation_meV_per_period": 39, "slab": {"face": "(01-16)", "atoms": {"Co": 54}, "thickness_in_the_terrace's_layers": 9.0, "cell_ang": [[2.454, 0.0, 0.0], [0.0, 13.352, 0.0], [0.0, 0.0, 28.6]], "upper_face's_atoms_that_lack_neighbours": ["Co at 1.23 10.01 22.49; 7 neighbours; moved by +0.00 -0.02 -0.12; bonds -1.9%; d centre -2.00 eV; 1.81 μB", "Co at 1.23 2.65 22.28; 7 neighbours; moved by +0.00 -0.02 -0.11; bonds -2.0%; d centre -1.98 eV; 1.79 μB", "Co at 0.00 8.01 21.90; 9 neighbours; moved by +0.00 +0.01 -0.07; bonds -1.1%; d centre -2.04 eV; 1.68 μB", "Co at 0.00 0.65 21.72; 9 neighbours; moved by +0.00 +0.00 -0.04; bonds -1.2%; d centre -2.06 eV; 1.69 μB", "Co at 1.23 5.99 21.31; 9 neighbours; moved by +0.00 +0.01 -0.03; bonds -0.9%; d centre -2.06 eV; 1.72 μB", "Co at 1.23 11.98 21.18; 10 neighbours; moved by +0.00 +0.01 +0.05; bonds -0.1%; d centre -2.10 eV; 1.67 μB", "Co at 0.00 3.97 20.75; 11 neighbours; moved by +0.00 +0.03 +0.04; bonds -0.3%; d centre -2.16 eV; 1.58 μB"]}}, "terrace's_surface_energy_J_per_m2": {"r²SCAN+rVV10": 2.528, "PBEsol": 2.523, "RPBE": 1.865, "LDA": 2.764}, "terrace's_work_function_eV": {"r²SCAN+rVV10": 5.08, "PBEsol": 5.11, "RPBE": 4.74, "LDA": 5.39}, "bulk_lattices_ang": {"r²SCAN+rVV10": {"a": 2.465, "c": 4.004}, "PBEsol": {"a": 2.454, "c": 3.961}, "RPBE": {"a": 2.514, "c": 4.067}, "LDA": {"a": 2.43, "c": 3.918}}, "bulk_moments_muB": {"r²SCAN+rVV10": 1.8, "PBEsol": 1.59, "RPBE": 1.66, "LDA": 1.51}, "run_times": ["r²SCAN+rVV10 fit of a bulk lattice, in VASP (2 atoms): 2,502 s on 16 vCPUs (AMD EPYC).", "PBEsol fit of a bulk lattice, in VASP (2 atoms): 775 s on 16 vCPUs (AMD EPYC).", "RPBE fit of a bulk lattice, in VASP (2 atoms): 839 s on 16 vCPUs (AMD EPYC).", "LDA fit of a bulk lattice, in VASP (2 atoms): 757 s on 16 vCPUs (AMD EPYC).", "PBEsol relaxation of a slab, in VASP, 2 runs (40 to 54 atoms): 934 to 4,209 s each on 32 vCPUs (AMD EPYC).", "r²SCAN+rVV10 single point of a slab, in VASP (54 atoms): 14,040 s on 32 vCPUs (AMD EPYC).", "PBEsol relaxation of a slab, in VASP, 10 runs (4 to 13 atoms): 92 to 973 s each on 16 vCPUs (AMD EPYC).", "r²SCAN+rVV10 single point of a slab, in VASP, 11 runs (4 to 13 atoms): 353 to 4,130 s each on 16 vCPUs (AMD EPYC, Intel Xeon).", "PBEsol single point of a slab, in VASP, 3 runs (40 to 54 atoms): 8,641 to 22,197 s each on 32 vCPUs (AMD EPYC).", "PBEsol single point of a slab, in VASP, 11 runs (4 to 13 atoms): 109 to 1,658 s each on 16 vCPUs (AMD EPYC).", "RPBE single point of a slab, in VASP (54 atoms): 4,022 s on 32 vCPUs (Intel Xeon).", "RPBE single point of a slab, in VASP, 11 runs (4 to 13 atoms): 114 to 1,764 s each on 16 vCPUs (AMD EPYC).", "LDA single point of a slab, in VASP (54 atoms): 21,654 s on 32 vCPUs (AMD EPYC).", "LDA single point of a slab, in VASP, 11 runs (4 to 13 atoms): 99 to 1,469 s each on 16 vCPUs (AMD EPYC)."]}